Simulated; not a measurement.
{"material": "amorphous In₂Zn₂O₅ on GaN", "family": "amorphous insulators on GaN and silicon carbide", "design": {"channel": "GaN", "host": "Zn", "guest": "In", "share": 0.5, "nitrogen": 0}, "what": "one cell of amorphous In₂Zn₂O₅", "formula": "In28Zn28O70", "method": "Quenched from the melt with the learned potential PET-MAD, which also gave the vibrations, and relaxed with its cell in r²SCAN (our DFT code). The gap with vibrations is from one snapshot, so its difference from the gap at rest is noisy. A gap is at Γ. It passes over one filled level for every 20 anions, and up to as many empty ones that are spread over fewer than ten atoms. The optical permittivity is from r²SCAN in VASP.", "check_against_measurements": {"summary": "Barriers for holes were compared with 18 photoemission values from three groups, mostly of simple oxides on GaN. A change of insulator within one group's values was 0.63 eV off, against 1.03 eV for predicting no change, but among the metal oxides alone it was hardly better than predicting no change. Barriers for electrons failed the same check (1.6 eV off, no better than no change), and oxynitrides, the interface's own dipole and the other properties are unchecked.", "properties": {"barrier for holes": {"bar": "missed, with an error in a change of 0.63 eV, where 0.5 was allowed and predicting no change gives 1.03", "least_change_taken_as_resolved": "0.65 eV"}}, "failed": {"barrier for electrons": "an error in a change of 1.63 eV, against a bar of 0.50 and 1.60 for predicting no change"}}, "known_limit": "Against 12 measured cases on GaN and SiC, ten of this method's conduction edges were within about 0.8 eV, as often high as low. MgO's was about 3 eV too low, and that of an oxide of Al and Ti 1.5 eV too high. So a change in the barrier for electrons between insulators was no better than predicting none.", "caveats": ["By our own rule, a cell is partly crystallised if its cations' strongest Bragg peak is over half a perfect crystal's. Glassy ones have 0.15 to 0.4 of it, and some lie between.", "The hybrid's gaps of these glasses can miss those of real films by about 2 eV either way. Silica's is 9.9 eV against a measured 8.9 (Afanas'ev and Stesmans, 2000), and MgO's barriers on GaN are 2.3 eV for holes and 0.1 for electrons, against a measured 1.2 and 2.8 (Supardan and colleagues, 2019)."], "quench_ps": 15.3, "partly_crystallised": false, "density_g_cm3": 6.162, "optical_permittivity_zz": 4.548, "gap_ev": {"r2scan": 1.078, "hse06": 2.171, "dielectric_dependent_pbe0": 2.609, "dielectric_dependent_pbe0_with_vibrations": 2.382}, "cations": {"In": {"anions_around": 5.464, "median_bond_angstrom": 2.166}, "Zn": {"anions_around": 4.0, "median_bond_angstrom": 1.984}}, "largest_force_left_ev_angstrom": 0.017, "structure_from_learned_potential": {"lattice_angstrom": [[11.866, 0.0, 0.0], [0.0, 11.866, 0.0], [0.0, 0.0, 11.866]], "sites_fractional": [["In", 0.7728, 0.4863, 0.7908], ["Zn", 0.1501, 0.4946, 0.2415], ["Zn", 0.1123, 0.9173, 0.787], ["O", 0.388, 0.564, 0.6203], ["O", 0.7921, 0.9011, 0.8936], ["O", 0.8736, 0.8579, 0.6371], ["In", 0.6261, 0.5247, 0.3159], ["O", 0.2041, 0.6193, 0.4774], ["O", 0.9426, 0.8127, 0.1781], ["O", 0.7353, 0.6605, 0.2545], ["Zn", 0.5587, 0.3313, 0.533], ["Zn", 0.385, 0.8892, 0.21], ["O", 0.1079, 0.4038, 0.3794], ["O", 0.5483, 0.8912, 0.3062], ["In", 0.9917, 0.654, 0.8615], ["Zn", 0.7336, 0.3001, 0.947], ["In", 0.3505, 0.2096, 0.6439], ["O", 0.8907, 0.4975, 0.1311], ["Zn", 0.2757, 0.1087, 0.1774], ["O", 0.4187, 0.0507, 0.2278], ["Zn", 0.6411, 0.7808, 0.3811], ["Zn", 0.8172, 0.9378, 0.5038], ["O", 0.7392, 0.3039, 0.779], ["In", 0.548, 0.6223, 0.5629], ["O", 0.9917, 0.0468, 0.8077], ["O", 0.8173, 0.6674, 0.7936], ["O", 0.2033, 0.864, 0.1591], ["O", 0.4883, 0.327, 0.6866], ["Zn", 0.6532, 0.7103, 0.8171], ["O", 0.3338, 0.7098, 0.912], ["O", 0.1239, 0.6248, 0.0029], ["In", 0.1893, 0.7458, 0.3414], ["O", 0.8406, 0.5068, 0.6313], ["Zn", 0.3585, 0.2334, 0.3985], ["O", 0.6743, 0.7399, 0.5402], ["Zn", 0.556, 0.9754, 0.6851], ["O", 0.7168, 0.1235, 0.3085], ["O", 0.8202, 0.0762, 0.59], ["O", 0.8864, 0.6824, 0.0093], ["O", 0.3133, 0.1572, 0.0238], ["O", 0.0896, 0.4671, 0.6142], ["In", 0.0253, 0.5429, 0.4613], ["Zn", 0.4855, 0.6781, 0.9994], ["O", 0.0503, 0.8285, 0.9151], ["Zn", 0.0319, 0.8203, 0.5845], ["Zn", 0.2201, 0.2923, 0.03], ["In", 0.8237, 0.1364, 0.1571], ["In", 0.0526, 0.9401, 0.2142], ["O", 0.0841, 0.27, 0.9336], ["In", 0.2067, 0.7941, 0.0023], ["In", 0.0764, 0.3669, 0.7775], ["Zn", 0.6885, 0.1253, 0.4782], ["O", 0.701, 0.4647, 0.9613], ["O", 0.6779, 0.036, 0.0971], ["Zn", 0.8603, 0.4029, 0.2652], ["Zn", 0.8269, 0.24, 0.6486], ["O", 0.1148, 0.9606, 0.621], ["O", 0.6648, 0.0521, 0.7898], ["In", 0.5054, 0.1263, 0.0829], ["O", 0.4158, 0.7591, 0.1241], ["O", 0.2597, 0.9257, 0.8645], ["In", 0.6299, 0.9284, 0.9432], ["In", 0.8205, 0.683, 0.6173], ["O", 0.4572, 0.5242, 0.9093], ["O", 0.0712, 0.8749, 0.3879], ["O", 0.114, 0.3716, 0.14], ["In", 0.4552, 0.9987, 0.412], ["In", 0.5259, 0.4107, 0.0287], ["O", 0.8616, 0.2326, 0.0075], ["In", 0.738, 0.6041, 0.0767], ["In", 0.5834, 0.2087, 0.7823], ["O", 0.5563, 0.5546, 0.1358], ["O", 0.5221, 0.6633, 0.3831], ["O", 0.2176, 0.4791, 0.8012], ["Zn", 0.6115, 0.2563, 0.2905], ["Zn", 0.0596, 0.1155, 0.6653], ["O", 0.6158, 0.4771, 0.4884], ["Zn", 0.9885, 0.1317, 0.9462], ["O", 0.1413, 0.077, 0.2602], ["In", 0.2775, 0.5405, 0.9512], ["In", 0.2098, 0.5933, 0.6609], ["O", 0.5064, 0.2838, 0.1634], ["Zn", 0.3278, 0.4972, 0.4629], ["Zn", 0.0001, 0.6314, 0.1234], ["O", 0.5737, 0.2487, 0.9538], ["O", 0.2503, 0.6187, 0.2342], ["In", 0.1294, 0.312, 0.5394], ["O", 0.4354, 0.1, 0.7535], ["In", 0.8315, 0.9913, 0.7484], ["In", 0.8849, 0.7283, 0.3258], ["O", 0.7178, 0.276, 0.5352], ["In", 0.9054, 0.861, 0.0129], ["O", 0.4205, 0.4702, 0.329], ["In", 0.1788, 0.0086, 0.4481], ["O", 0.3338, 0.4121, 0.0592], ["O", 0.9542, 0.4696, 0.868], ["O", 0.3087, 0.8867, 0.3766], ["O", 0.7862, 0.8787, 0.3611], ["In", 0.4215, 0.6307, 0.2403], ["O", 0.2708, 0.2532, 0.267], ["O", 0.8692, 0.4944, 0.3962], ["Zn", 0.675, 0.9729, 0.2556], ["O", 0.9817, 0.2635, 0.6635], ["O", 0.0891, 0.7118, 0.7138], ["O", 0.6996, 0.3832, 0.2534], ["O", 0.0383, 0.6338, 0.2876], ["Zn", 0.3703, 0.3684, 0.2152], ["O", 0.1881, 0.2271, 0.6987], ["O", 0.3083, 0.3387, 0.5183], ["O", 0.6361, 0.7368, 0.9789], ["In", 0.9709, 0.3786, 0.0321], ["O", 0.9258, 0.2562, 0.2323], ["O", 0.5437, 0.842, 0.7814], ["In", 0.0888, 0.2465, 0.2908], ["O", 0.9496, 0.7022, 0.4943], ["Zn", 0.7782, 0.4254, 0.5075], ["O", 0.9532, 0.0279, 0.0809], ["O", 0.3304, 0.0949, 0.4992], ["Zn", 0.469, 0.4853, 0.7516], ["O", 0.5188, 0.2179, 0.42], ["Zn", 0.3945, 0.8412, 0.8349], ["Zn", 0.3456, 0.0634, 0.8937], ["O", 0.0878, 0.1637, 0.4602], ["O", 0.5853, 0.0054, 0.5319], ["O", 0.6111, 0.5757, 0.7287], ["O", 0.4723, 0.9866, 0.9779]]}, "structure_after_r2scan": {"lattice_angstrom": [[11.865, 0.098, -0.028], [0.098, 11.786, 0.024], [-0.028, 0.024, 11.882]], "sites_fractional": [["In", 0.7695, 0.487, 0.7896], ["Zn", 0.1743, 0.4537, 0.2212], ["Zn", 0.1216, 0.8875, 0.7742], ["O", 0.3822, 0.5581, 0.6198], ["O", 0.8061, 0.9103, 0.8987], ["O", 0.8622, 0.8681, 0.6376], ["In", 0.6173, 0.5337, 0.3079], ["O", 0.201, 0.6223, 0.4715], ["O", 0.8688, 0.8768, 0.1972], ["O", 0.7254, 0.6572, 0.2361], ["Zn", 0.5831, 0.3209, 0.5242], ["Zn", 0.4041, 0.8958, 0.2439], ["O", 0.0997, 0.4006, 0.3713], ["O", 0.5581, 0.9049, 0.3078], ["In", 0.9941, 0.6595, 0.8674], ["Zn", 0.7411, 0.2938, 0.9407], ["In", 0.352, 0.2029, 0.6381], ["O", 0.9035, 0.4971, 0.131], ["Zn", 0.2799, 0.1129, 0.178], ["O", 0.4261, 0.0621, 0.2291], ["Zn", 0.6101, 0.803, 0.425], ["Zn", 0.7608, 0.9533, 0.5251], ["O", 0.7385, 0.3038, 0.7747], ["In", 0.543, 0.6106, 0.5685], ["O", 0.9953, 0.0556, 0.8051], ["O", 0.811, 0.6678, 0.8045], ["O", 0.1259, 0.8232, 0.1567], ["O", 0.4983, 0.3095, 0.6666], ["Zn", 0.6423, 0.7001, 0.8199], ["O", 0.3545, 0.6948, 0.9343], ["O", 0.1283, 0.6159, 0.9979], ["In", 0.1712, 0.7483, 0.3288], ["O", 0.8352, 0.5154, 0.633], ["Zn", 0.3543, 0.2424, 0.3975], ["O", 0.6595, 0.7346, 0.5682], ["Zn", 0.5495, 0.9682, 0.6889], ["O", 0.7165, 0.113, 0.302], ["O", 0.8417, 0.088, 0.5746], ["O", 0.9045, 0.6945, 0.0258], ["O", 0.3169, 0.1518, 0.0214], ["O", 0.0842, 0.4731, 0.6046], ["In", 0.0276, 0.5515, 0.4467], ["Zn", 0.4912, 0.7034, 0.0404], ["O", 0.0558, 0.831, 0.9172], ["Zn", 0.0073, 0.8533, 0.552], ["Zn", 0.2164, 0.2834, 0.0286], ["In", 0.8236, 0.1329, 0.1522], ["In", 0.0284, 0.9501, 0.2303], ["O", 0.0874, 0.2766, 0.9222], ["In", 0.2114, 0.7866, 0.011], ["In", 0.0768, 0.3729, 0.7683], ["Zn", 0.8198, 0.1692, 0.4222], ["O", 0.7063, 0.466, 0.9663], ["O", 0.6818, 0.0336, 0.0925], ["Zn", 0.8614, 0.4051, 0.2627], ["Zn", 0.8279, 0.2441, 0.6468], ["O", 0.1205, 0.9582, 0.6194], ["O", 0.6699, 0.0489, 0.7799], ["In", 0.5123, 0.1203, 0.0799], ["O", 0.3824, 0.7736, 0.1428], ["O", 0.2648, 0.9095, 0.8705], ["In", 0.6416, 0.9271, 0.94], ["In", 0.8229, 0.6933, 0.6267], ["O", 0.4338, 0.4457, 0.897], ["O", 0.0611, 0.8896, 0.3961], ["O", 0.0915, 0.3329, 0.1423], ["In", 0.5077, 0.0484, 0.4018], ["In", 0.5422, 0.4111, 0.0276], ["O", 0.8677, 0.2408, 0.0173], ["In", 0.7577, 0.6085, 0.0701], ["In", 0.5823, 0.2031, 0.7827], ["O", 0.5233, 0.5593, 0.1334], ["O", 0.5137, 0.6697, 0.3863], ["O", 0.2098, 0.4873, 0.794], ["Zn", 0.6231, 0.2589, 0.2822], ["Zn", 0.0664, 0.1148, 0.6653], ["O", 0.616, 0.4767, 0.4799], ["Zn", 0.9992, 0.1367, 0.9437], ["O", 0.1492, 0.0684, 0.2577], ["In", 0.2829, 0.5294, 0.9453], ["In", 0.2011, 0.5996, 0.6539], ["O", 0.5128, 0.2846, 0.1544], ["Zn", 0.3235, 0.4964, 0.4651], ["Zn", 0.0244, 0.6291, 0.1295], ["O", 0.5869, 0.2394, 0.953], ["O", 0.2287, 0.6044, 0.2334], ["In", 0.1255, 0.3142, 0.5352], ["O", 0.4352, 0.0926, 0.7539], ["In", 0.8405, 0.9999, 0.7505], ["In", 0.8598, 0.7264, 0.3293], ["O", 0.7457, 0.2876, 0.5101], ["In", 0.9191, 0.8725, 0.022], ["O", 0.4177, 0.469, 0.3319], ["In", 0.1965, 0.0027, 0.4474], ["O", 0.292, 0.4202, 0.0837], ["O", 0.951, 0.4744, 0.8622], ["O", 0.2945, 0.8707, 0.3665], ["O", 0.7657, 0.8625, 0.3921], ["In", 0.3972, 0.6315, 0.2526], ["O", 0.2693, 0.2598, 0.2647], ["O", 0.8659, 0.5129, 0.3845], ["Zn", 0.7094, 0.9421, 0.2482], ["O", 0.9847, 0.2687, 0.6568], ["O", 0.0917, 0.7188, 0.7244], ["O", 0.6986, 0.3922, 0.2409], ["O", 0.0178, 0.6601, 0.2881], ["Zn", 0.383, 0.3655, 0.2117], ["O", 0.192, 0.2269, 0.6946], ["O", 0.3034, 0.3392, 0.5185], ["O", 0.6386, 0.7351, 0.9856], ["In", 0.9745, 0.386, 0.019], ["O", 0.9049, 0.2328, 0.285], ["O", 0.5474, 0.8371, 0.789], ["In", 0.0842, 0.2341, 0.294], ["O", 0.9436, 0.7061, 0.4985], ["Zn", 0.7825, 0.4463, 0.5018], ["O", 0.9668, 0.0437, 0.0792], ["O", 0.3497, 0.0929, 0.4898], ["Zn", 0.4604, 0.4642, 0.7424], ["O", 0.5203, 0.2269, 0.4057], ["Zn", 0.4036, 0.829, 0.8503], ["Zn", 0.347, 0.052, 0.894], ["O", 0.0992, 0.1581, 0.4607], ["O", 0.5937, 0.9758, 0.5375], ["O", 0.6, 0.5603, 0.7392], ["O", 0.4798, 0.9788, 0.9764]]}, "run_times": ["r²SCAN and HSE06 on the channel's crystal in our DFT code (4 atoms): 11 s on 16 vCPUs (Intel Xeon).", "melt, quench and vibrations of the glass with PET-MAD, 6 runs (126 atoms): 2,170 to 3,081 s each on 4 vCPUs (AMD EPYC).", "r²SCAN relaxation of the glass in our DFT code, 6 runs (126 atoms): 197 to 872 s each on 16 vCPUs (AMD EPYC).", "levels of the glass in our DFT code, once with HSE06 and twice with dielectric-dependent PBE0, 6 runs (126 atoms): 428 to 896 s each on 16 vCPUs (AMD EPYC, Intel Xeon).", "melt and quench of the insulator on the channel with PET-MAD, 10 runs (312 atoms): 725 to 1,678 s each on 16 vCPUs (AMD EPYC, Intel Xeon).", "r²SCAN relaxation of the stack in our DFT code, 10 runs (402 atoms): 415 to 850 s each on 16 vCPUs (AMD EPYC, Intel Xeon)."]}